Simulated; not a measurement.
{"formula": "Zn5MnO4(BO3)2", "space_group": "Pmc2_1", "property": "band gap", "method": {"name": "HSE06, without phonons or spin–orbit coupling", "program": "dft", "known_error": "In our tests on 44 magnetic insulators of 3d metals, HSE06 missed the measured gap, mostly an edge of absorption, by 0.7 eV on average, and was usually too wide."}, "notes": ["HSE06 can hold up moments and open a false gap in a compound that is really a metal, as many with one d electron or a mixed valence are.", "Coordinates of k are in the reciprocal axes of the conventional cell.", "The remaining notes are on the crystal's structure and ground state.", "r²SCAN+U can choose the wrong magnetic order, or give one to a crystal that really has none."], "caution": "The crystal's structure or ground state is in some doubt; see the notes after the results.", "values": {"band_gap_eV": 0.19, "gap_type": "direct", "valence_top_at": "zone-boundary point k = (0, 0.5, 0)", "conduction_bottom_at": "zone-boundary point k = (0, 0.5, 0)", "least_direct_gap_eV": 0.19, "sizes_of_the_largest_moments_within_atomic_spheres_μB": {"Mn": 2.94}}, "structure": {"cell": {"a": 3.032, "b": 9.362, "c": 12.264}, "sites": [["Zn", "2a", 0, 0.2423, 0], ["Zn", "2a", 0, 0.2451, 0.2798], ["Zn", "2a", 0, 0.2411, 0.5606], ["Zn", "2b", 0.5, 0.0197, 0.16], ["Zn", "2b", 0.5, 0.229, 0.7749], ["Mn", "2b", 0.5, 0.4939, 0.3971], ["B", "2b", 0.5, 0.0261, 0.418], ["B", "2b", 0.5, 0.4891, 0.1442], ["O", "2a", 0, 0.131, 0.702], ["O", "2a", 0, 0.1555, 0.1371], ["O", "2a", 0, 0.367, 0.4239], ["O", "2a", 0, 0.3761, 0.8669], ["O", "2b", 0.5, 0.0983, 0.5152], ["O", "2b", 0.5, 0.1038, 0.3235], ["O", "2b", 0.5, 0.1231, 0.9186], ["O", "2b", 0.5, 0.3662, 0.6429], ["O", "2b", 0.5, 0.4133, 0.2426], ["O", "2b", 0.5, 0.4157, 0.0454]], "relaxed_in": "r²SCAN+U (U = 1.7 eV on Mn)", "starting_structure": "a calculated one from the Materials Project"}, "ground_state": {"method": "r²SCAN+U", "program": "dft", "energy_above_hull_meV_per_atom": 77, "band_gap_eV": 0.0, "magnetic_order": "ferromagnetic", "kind_of_order_is_decided_in_this_method": false}, "notes_on_the_results": {"notes": ["Both edges belong to the majority spin.", "The remaining notes are on the crystal's structure and ground state.", "The magnetic order is undecided, since the lowest states are too close to rank with confidence.", "The ground state's Fermi level lies about 1.4 eV below a gap of about 0.4 eV, with 4 holes between them for every 36 atoms.", "The crystal comes out as a metal with its U, which suits insulators: a U favours moments, and an order of charges or orbitals that would open a gap can be missed."]}, "run_times": {"this_property": ["HSE06 single point with band energies, 3 runs (36 atoms, 48 k-points, spin-polarised): from 1.9 min (bands at 4 k-points) to 4.4 min (bands at 2 k-points) on 32 vCPUs, summing to 10 min.", "PBEsol+U single point, 2 runs (36 atoms, 10 k-points, spin-polarised): 35 to 50 s each on 4 vCPUs (Intel Xeon).", "PBEsol+U search for the lowest filling of the orbitals (36 atoms, 10 k-points, spin-polarised, light settings): 76 s on 4 vCPUs (Intel Xeon).", "Together these used 5.7 vCPU-hours."]}}